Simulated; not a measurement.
{"formula": "MgHg3Te4", "space_group": "I-42m", "property": "Pockels effect", "method": {"name": "r²SCAN perturbation theory for χ⁽²⁾, the Raman tensors and the Born charges, and r²SCAN+rVV10 finite displacements for the vibrations at Γ, in a clamped cell at 0 K and at low optical frequency", "program": "The DFT code, with our own scripts for combining those by Veithen, Gonze and Ghosez's formula", "known_error": "The error of these figures isn't known, since our tests against measurement counted no such run."}, "notes": ["If spin–orbit coupling, which this response leaves out, makes the real gap narrower than r²SCAN's is without it, the electrons' response is probably larger, and if it closes or inverts the gap these values don't hold.", "The remaining notes are on the crystal's structure and ground state.", "The ground state's two gaps alone don't show whether spin–orbit coupling has inverted the bands.", "With spin–orbit coupling a gap in r²SCAN+rVV10 is usually too narrow, unless the bands are inverted, so it needn't be nearer the real one than the gap without."], "caution": "Some of these results are doubtful; see the notes after them.", "values": {"largest_r_pm_per_V": null, "largest_n3r_pm_per_V": null, "largest_n3r_over_the_permittivity_along_the_field_pm_per_V": null}, "structure": {"cell": {"a": 6.502, "c": 13.008}, "sites": [["Mg", "2a", 0, 0, 0], ["Hg", "2b", 0, 0, 0.5], ["Hg", "4d", 0, 0.5, 0.25], ["Te", "8i", 0.2471, 0.2471, 0.1236]], "relaxed_in": "r²SCAN+rVV10", "starting_structure": "a calculated one from the Alexandria database"}, "ground_state": {"method": "r²SCAN+rVV10", "program": "dft", "energy_above_hull_meV_per_atom": 13, "magnetic_order": "none"}, "notes_on_the_results": {"notes": ["This run failed a check, so its figures are only in these notes, as calculated, and aren't given as values. In r²SCAN+rVV10 the least direct gap is only 0.41 eV, under our limit of 0.7 eV, below which a response of third order depends strongly on the gap, and may not be converged.", "The electrons' response keeps r²SCAN's own gap, which is about 0.4 eV on its k-mesh, though a mesh can miss the band edges. The cell is clamped, as above its acoustic resonances, so the part that a piezoelectric strain adds is left out.", "r in pm/V, with its electrons' and its ions' parts in brackets, and x, y and z along a, b and c: r₄₁ = −14.8 (−10.5, −4.34), r₆₃ = −14.3 (−10.3, −3.92), and symmetry gives the rest.", "The largest coefficient for any polarisation of the light and direction of the field is 16.9 pm/V, for light polarised at θ = 54° from z and φ = 45° from x, and a field at θ = 57° from z and φ = 45° from x. The clamped permittivity along that field is 17.5.", "Of that coefficient, taken as positive, the electrons give +12.0 pm/V and the ions +4.86. The ions' largest parts come from the vibrations at 37 cm⁻¹ (+1.66 pm/V, with its kinetic energy 61% on Hg and 34% on Te), 16 cm⁻¹ (+1.31 pm/V, with 74% on Hg and 25% on Te) and 36 cm⁻¹ (+1.16 pm/V, with 58% on Hg and 35% on Te).", "The electrons' refractive index n at low frequency is 3.243 for light polarised across c and 3.225 along it. A field E changes the refractive index n by −n³rE/2.", "The product n³r reaches 573 pm/V, for about the same light and field as r.", "The ratio of n³r to the clamped permittivity along the field reaches 32.7 pm/V, for about the same light and field as r.", "The remaining notes are on the crystal's structure and ground state.", "In r²SCAN+rVV10, a gap as narrow as this crystal's is often half the real one, or less."]}, "run_times": {"this_property": ["r²SCAN DFPT Raman tensors and χ⁽²⁾ with their ground state (8 atoms, 4×4×4 k-mesh, 7×7×7 k-mesh for the density and further k-points of its own for the field's response): 8.2 min on 16 vCPUs (AMD EPYC).", "r²SCAN+rVV10 finite-difference Γ-point phonons with their ground state (8 atoms, 147 k-points): 73 s on 16 vCPUs (AMD EPYC).", "r²SCAN DFPT permittivity and Born charges with their ground state (8 atoms, 147 k-points, further k-points of its own for the field's response): 70 s on 16 vCPUs (AMD EPYC).", "Together these used 2.8 vCPU-hours."]}}